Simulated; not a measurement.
{"formula": "Y2Pd9In", "space_group": "P4/mmm", "property": "relaxed structure and formation energy", "method": {"name": "r²SCAN", "program": "dft", "known_error": "On alloys and other crystals with few anions or none in our tests, it missed measured formation enthalpies by 0.05 eV per atom and volumes by 1.5% on average. Its competing phases and elements may have used any of our builds. Put on one zero, their energies agreed within 0.13 meV per atom in nine of ten, but about one magnetic run in fifty ended in another state."}, "notes": ["A learned potential took the relaxation's first steps, and DFT finished it. No distortion of lower symmetry was looked for, except any that an order of spins or orbitals brings, so the crystal may be unstable against one.", "The hull is built from a list of measured and predicted phases of these elements, in the same method. Most of those were relaxed by a learned potential and then loosely by DFT, which in a few left the potential's cell as it was.", "In our tests the cohesive energies of 22 transition metals missed by 0.4 eV per atom on average, and a compound carries its elements' errors in proportion.", "The states at the Fermi level are averaged over about 0.1 eV.", "A label such as Pd1 counts that element's sites, in the structure's order.", "The formation energy is relative to hcp Y (ferromagnetic in r²SCAN, unlike the real metal; the moments lower that metal by about 40 meV per Y atom), fcc Pd (ferromagnetic in r²SCAN, unlike the real metal; the moments lower that metal by about 10 meV per Pd atom) and tetragonal In.", "Our list of phases has no other structure of this formula, so none was compared."], "structure": {"cell": {"a": 4.077, "c": 12.122}, "sites": [["Y", "2g", 0, 0, 0.3292], ["Pd", "1c", 0.5, 0.5, 0], ["Pd", "2e", 0, 0.5, 0.5], ["Pd", "2h", 0.5, 0.5, 0.3313], ["Pd", "4i", 0, 0.5, 0.1603], ["In", "1a", 0, 0, 0]], "relaxed_in": "r²SCAN", "before_relaxation": {"source": "a calculated one from the Alexandria database", "space_group": "P4/mmm", "cell": {"a": 4.117, "c": 12.228}, "sites": [["Y", "2g", 0, 0, 0.3291], ["Pd", "1c", 0.5, 0.5, 0], ["Pd", "2e", 0, 0.5, 0.5], ["Pd", "2h", 0.5, 0.5, 0.3311], ["Pd", "4i", 0, 0.5, 0.1603], ["In", "1a", 0, 0, 0]]}}, "values": {"formation_energy_eV_per_atom": -0.747, "energy_above_hull_meV_per_atom": 9, "cohesive_energy_eV_per_atom": 4.71, "band_gap_eV": 0.0, "states_at_fermi_level_per_eV_per_atom": 0.43, "unenhanced_sommerfeld_coefficient_mJ_per_K2_per_mol_of_atoms": 1.01, "density_g_per_cm3": 10.31, "volume_Å3_per_atom": 16.79, "magnetic_order": "none", "dimensions_of_bonding": 3, "is_polar": false, "nearest_neighbours_Å": {"Pd–In": 2.82, "Pd–Pd": 2.82, "Y–Pd": 2.88}, "neighbours": {"Y": "12 Pd (4 at 2.88, 4 at 2.89 and 4 at 2.91 Å) [cuboctahedron]", "Pd1": "8 Pd at 2.82 Å and 4 In at 2.88 Å [cuboctahedron]", "Pd2": "8 Pd (4 at 2.88 and 4 at 2.89 Å) and 4 Y at 2.91 Å [cuboctahedron]", "Pd3": "4 Y at 2.88 Å and 8 Pd (4 at 2.89 and 4 at 2.91 Å) [cuboctahedron]", "Pd4": "8 Pd (2 at 2.82, 4 at 2.88 and 2 at 2.91 Å), 2 In at 2.82 Å and 2 Y at 2.89 Å [cuboctahedron]", "In": "12 Pd (8 at 2.82 and 4 at 2.88 Å) [cuboctahedron]"}, "shortest_distances_of_other_pairs_Å": {"Y–In": 3.99}, "lowest_mixture_of_other_formulas": [{"formula": "YPd3", "space_group": "Pm-3m", "share_of_atoms": 0.667, "formation_energy_eV_per_atom": -0.883, "structure_is_from": "the Materials Project"}, {"formula": "Pd3In", "space_group": "I4/mmm", "share_of_atoms": 0.333, "formation_energy_eV_per_atom": -0.503, "structure_is_from": "the Materials Project"}], "energy_above_that_mixture_meV_per_atom": 9}, "notes_on_the_results": {"notes": ["The relaxed crystal is itself among the listed phases, one from Alexandria.", "No lower state came from starting with parallel spins."]}, "run_times": {"relaxation_and_ground_state": ["The learned potential PET-MAD, first guess at the structure, which DFT may not use (12 atoms): 9 s on 4 vCPUs (Intel Xeon).", "r²SCAN single point, 5 runs (12 atoms): from 15 s (144 k-points, light settings) to 28 s (144 k-points, spin-polarised, light settings) on 4 vCPUs (Intel Xeon), summing to 1.8 min.", "r²SCAN relaxation (12 atoms, 243 k-points, 4 steps): 6 s on 16 vCPUs (AMD EPYC).", "r²SCAN single point with band energies (12 atoms, 256 k-points, bands at 130 k-points): 10 s on 16 vCPUs (AMD EPYC).", "Together these used 12 vCPU-minutes."]}}